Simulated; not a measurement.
{"property": "adsorption energy", "adsorbate": "SiH3(NMe2)", "adsorbate_name": "(dimethylamino)silane", "adsorbate_formula": "C2H9NSi", "surface": "bare Cu(111)", "series": ["Adsorption of the dimethylaminosilanes on bare Cu(111), changing the number of amino groups", "Adsorption of the monoaminosilanes on bare Cu(111), changing the amino group", "Adsorption of SiH3(NMe2) on the close-packed faces of bare metals, changing the metal", "Adsorption of SiH3(NMe2) on bare Cu, changing the face", "Adsorption of SiH3(NMe2) on the metals, nitrides and oxides that meet in selective deposition, changing the surface"], "definition": "The energy of the slab with one adsorbate, less those of the relaxed clean slab and the free adsorbate, so that a negative one means binding. It has no zero-point, thermal or spin–orbit term.", "method": "Plane-wave PAW DFT, with a dipole correction and Gaussian smearing of 0.2 eV, extrapolated to none. r²SCAN+rVV10 relaxed the slabs at a cutoff of 570 eV with a shifted 2×2 mesh, and their energies are single points with a shifted 4×4 mesh. rev-vdW-DF2 and vdW-DF2 each relaxed the lowest structure and its references again, with no search of its own (so a looser form may be lower in it) and with the slab scaled to its own lattice, at 510 eV (570 for vdW-DF2). The free adsorbate is in a box, at Γ with 0.01 eV of smearing, relaxed from a conformer that the learned potential OrbMol chose. The DFT code's cutoffs are the middle of a smooth edge, and its single points have its search for lower electronic states. The slab's runs have no spin.", "slab": "The slab was cut from the bulk crystal, with 4 atomic layers. The lowest 2 are held at the bulk's places. Its cell has 64 Cu, and one adsorbate on one side, which is 1.14 per nm².", "search": "The learned potential PET-MAD with D3 and another learned potential proposed poses from 240 starts and 48 further moves. DFT took a few steps in 10 trials, and went on to relax 3. The search was for the whole molecule, and didn't look for its reactions, whose products may lie much lower. Starts were put in contact, so a barrier may lie between the gas and a structure here.", "known_errors": "Against 16 measured energies of NH₃ and small organic molecules on Cu, Ag, Au and Pt, r²SCAN+rVV10 failed our check. It missed them by 0.22 eV on average (31% of their mean), always binding too strongly, and changes between like cases by 0.22 eV (42%). The other methods' errors in the energies were 11% in rev-vdW-DF2, 34% in vdW-DF2 and 55% in RPBE (4 cases). None of those adsorbates had Si. Against the RPA on its own structures, on Cu, Ru, Mo and TiN, r²SCAN+rVV10 bound molecules more strongly by 0.42 eV on average (44%, in 38 cases), and atoms and radicals by 0.45 eV (12%, in 17). rev-vdW-DF2 did so by 21% and 13%. In 70 random cases, two searches that were at least as thorough as this one differed by over 0.05 eV in five (by up to 1.2 eV, or about 50%), and in a sixth only one of them found a minimum with the molecule whole. So a lower structure is missed in a few per cent or more. In 25 cases, 1.3 to 2 times the area moved the energy by 0.02 eV on average (1%), and 0.19 at most. On ten metallic faces two more held layers moved CO's and O's energies by 0.06 eV on average (2%), and by 0.13 at most.", "adsorption_energy_eV": {"r²SCAN+rVV10": -1.26, "rev-vdW-DF2": -0.85, "vdW-DF2": -0.49}, "agreement": "The 3 functionals agree on the sign. They span 0.77 eV, or 61% of r²SCAN+rVV10's value.", "log10_of_the_desorption_rate_per_s": {"about": "Only an estimate, which takes the binding energy for the barrier. Its prefactor of 1e16 per second is assumed, and could be off by two or three powers of ten. Each 0.1 eV of error in the energy is about another, and r²SCAN+rVV10 mostly binds too strongly, so the true rate is probably higher, and may lie outside the range. A reaction may come first.", "150 °C": {"r²SCAN+rVV10": 1, "range_over_the_functionals": [1, 10]}, "300 °C": {"r²SCAN+rVV10": 5, "range_over_the_functionals": [5, 12]}}, "in_r²SCAN+rVV10": {"geometry": {"about": "A bond here is a distance within 0.4 Å of the sum of two covalent radii, or 0.3 Å with H.", "binding": "Its Si is bonded to 2 Cu of the surface; 2 of its H are each bonded to 1 Cu of the surface; its N is bonded to 1 Cu of the surface.", "bonds_to_the_surface": {"adsorbate Si (which had bonds to 3 H and 1 N) to surface Cu": {"ang": [2.32, 2.32], "bond_index_ICOBI": [0.24, 0.24]}, "adsorbate H (which had bonds to 1 Si) to surface Cu": {"ang": [1.62, 1.63], "bond_index_ICOBI": [0.11, 0.11]}, "adsorbate N (which had bonds to 2 C and 1 Si) to surface Cu": {"ang": [2.18], "bond_index_ICOBI": [0.16]}}, "height_of_its_lowest_Si_over_the_outermost_Cu_ang": 1.96, "its_most_changed_bonds_free_and_adsorbed_ang": {"Si–H": [[1.483, 1.667], [1.483, 1.667], [1.496, 1.49]], "Si–N": [[1.717, 1.79]], "C–N": [[1.45, 1.472], [1.45, 1.472]]}, "angles_free_and_adsorbed_deg": {"at its bonded N": [[112.9, 120.3, 120.3], [108.9, 116.7, 116.7]]}, "largest_move_in_the_slab_but_for_H_ang": {"Cu": 0.16}, "shortest_distance_to_its_periodic_images_ang": 5.8}, "parts_of_the_energy_eV": {"straining_the_slab": 0.12, "straining_the_adsorbate": 1.39, "between_its_periodic_images_without_the_slab": 0.0, "joining_the_two_in_those_shapes": -2.77}, "rVV10's_term_within_the_whole_eV": -0.54, "bader_charges_e": {"net_on_the_adsorbate's_atoms": -0.08, "at_its_closest_bonds_before_and_after": {"adsorbate Si (which had bonds to 3 H and 1 N)": [2.9, 2.4], "adsorbate H (which had bonds to 1 Si)": [-0.7, -0.55], "adsorbate N (which had bonds to 2 C and 1 Si)": [-1.54, -1.45], "surface Cu": [-0.03, -0.01]}}, "dipole_of_the_free_adsorbate_debye": 1.03, "work_function_clean_and_covered_eV": [4.93, 3.87], "d_band_centre_of_the_clean_site_from_the_fermi_level_eV": {"Cu": -2.6}, "structure": {"about": "In Å, from the slab's nearest atom, with z along the outward normal.", "cell_ang": [[10.07, 0.0, 0.0], [-5.035, 8.721, 0.0], [0.0, 0.0, 27.0]], "adsorbate": ["Si 0.44 1.25 1.91", "H 1.35 2.60 1.59", "H -0.28 -0.22 1.58", "H 1.17 0.83 3.14", "C -2.15 1.36 2.92", "N -1.08 2.13 2.26", "C -0.95 3.43 2.92", "H -3.10 1.90 2.83", "H -1.93 1.22 3.98", "H -2.27 0.38 2.45", "H -1.90 3.98 2.83", "H -0.72 3.31 3.98", "H -0.17 4.03 2.45"], "nearest_atoms_of_the_slab": ["Cu 0.00 0.00 0.00", "Cu 1.30 2.25 0.00", "Cu -1.32 2.26 0.09", "Cu -0.01 4.46 -0.09", "Cu -2.57 0.03 -0.09", "Cu -1.28 -2.14 -0.07", "Cu 2.52 4.43 -0.07", "Cu 3.80 2.23 -0.07", "Cu 1.27 -2.16 -0.07", "Cu -2.54 4.43 -0.07", "Cu -3.81 2.23 -0.07", "Cu 2.54 0.04 -0.06", "Cu -5.05 0.05 -0.05", "Cu -1.27 6.60 -0.05", "Cu -3.79 -2.13 -0.05", "Cu 0.00 -1.40 -2.08", "Cu 2.51 2.95 -2.08", "Cu -1.25 0.78 -2.04", "Cu 0.00 2.94 -2.04"]}}, "as_the_other_functionals_relaxed_it": {"rev-vdW-DF2": {"lattice_longer_by_percent": 1.3, "bond_from_its_Si_to_Cu_ang": 2.36}, "vdW-DF2": {"lattice_longer_by_percent": 5.4, "binding": "No atom of it is within bonding distance of the surface, and it has no ordinary hydrogen bond.", "distance_from_its_N_to_Cu_ang": 2.86}}, "orbital_levels_from_the_vacuum_eV": {"about": "An empty level within 1.2 eV of the vacuum is left out.", "r²SCAN+rVV10": {"free_adsorbate": {"highest_filled": -5.36}}}, "runs_below": "They are those on the slab with its adsorbate, and any that ran out of memory. The references' had like inputs, and are left out with their warnings. The first steps were stopped after six on purpose, which the DFT code can call a failure.", "run_times": ["relaxations with a learned potential, and not DFT (77 atoms): 40 s on one shared H100.", "search for poses with the learned potential PET-MAD-S 1.6.0 and D3 (77 atoms): 1,055 s on 16 vCPUs (AMD EPYC).", "r²SCAN+rVV10 first steps from several poses in the DFT code, 3 runs (77 atoms): 588 to 984 s each on 8 vCPUs (AMD EPYC).", "r²SCAN+rVV10 relaxation, 3 runs (77 atoms): 261 to 447 s each on 8 vCPUs (AMD EPYC, Intel Xeon).", "r²SCAN+rVV10 single point (77 atoms): 698 s on 16 vCPUs (AMD EPYC).", "rev-vdW-DF2 relaxation (77 atoms): 198 s on 8 vCPUs (AMD EPYC).", "rev-vdW-DF2 single point (77 atoms): 187 s on 16 vCPUs (Intel Xeon).", "vdW-DF2 relaxation (77 atoms): 829 s on 8 vCPUs (AMD EPYC).", "vdW-DF2 single point (77 atoms): 146 s on 16 vCPUs (AMD EPYC)."]}